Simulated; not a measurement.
{"formula": "P2TeSe6", "space_group": "R3", "property": "Pockels effect", "method": {"name": "r²SCAN perturbation theory for χ⁽²⁾, the Raman tensors and the Born charges, and r²SCAN+rVV10 finite displacements for the vibrations at Γ, in a clamped cell at 0 K and at low optical frequency", "program": "The DFT code, with our own scripts for combining those by Veithen, Gonze and Ghosez's formula", "known_error": "In our tests on ten bulk crystals with gaps over 1.5 eV in r²SCAN, a main entry was typically 16% from the measured one and 0.6 to 1.3 times it, but three or four times off against films of AlN and GaN, and other entries were rougher."}, "notes": ["r is in Voigt's notation, with x along a and z along c. Symmetry gives the entries that aren't listed, and all change sign in the inverted crystal.", "Each largest value is over all polarisations of the light and directions of the field. The field's sense, which isn't given, is the one that makes r positive, and its parts' signs follow that.", "A field E changes the refractive index n by −n³rE/2.", "The values leave out spin–orbit coupling.", "The remaining notes are on the crystal's structure and ground state.", "The gap in r²SCAN+rVV10 is typically 20 to 30% too narrow, by our tests.", "With spin–orbit coupling a gap in r²SCAN+rVV10 is usually too narrow, so it needn't be nearer the real one than the gap without."], "structure": {"cell": {"a": 6.466, "c": 20.009}, "sites": [["P", "3a", 0, 0, 0], ["P", "3a", 0, 0, 0.112], ["Te", "3a", 0, 0, 0.3881], ["Se", "9b", 0.0106, 0.6709, 0.8098], ["Se", "9b", 0.0183, 0.3342, 0.6357]], "relaxed_in": "r²SCAN+rVV10", "starting_structure": "a guess, made by putting other elements into another crystal's structure, and relaxing or resizing it with learned potentials"}, "values": {"largest_r_pm_per_V": 6.09, "largest_n3r_pm_per_V": 162, "largest_n3r_over_the_permittivity_along_the_field_pm_per_V": 13.7, "of_the_largest_r": {"light_polarised": "along c", "field": "along c", "electrons_part_pm_per_V": 5.28, "ions_part_pm_per_V": 0.81, "clamped_permittivity_along_the_field": 8.35, "vibrations_that_give_most": [{"frequency_cm-1": 142, "part_pm_per_V": 0.84, "kinetic_energy": "99% on Se"}, {"frequency_cm-1": 48, "part_pm_per_V": -0.22, "kinetic_energy": "93% on Se"}, {"frequency_cm-1": 109, "part_pm_per_V": 0.15, "kinetic_energy": "45% on Te, 34% on P and 21% on Se"}]}, "of_the_largest_n3r": {"light_polarised": "at θ = 73° from z and φ = 7° from x", "field": "at θ = 77° from z and φ = 72° from x", "refractive_index": 3.349, "r_pm_per_V": 4.3, "electrons_part_pm_per_V": 2.08, "ions_part_pm_per_V": 2.22, "vibrations_that_give_most": [{"frequency_cm-1": 141, "part_pm_per_V": 1.59, "kinetic_energy": "83% on Se and 14% on Te"}, {"frequency_cm-1": 52, "part_pm_per_V": 0.61, "kinetic_energy": "99% on Se"}]}, "r_pm_per_V": {"r33": -6.09, "r22": 3.25, "r41": 1.96, "r51": -0.89, "r13": -0.45, "r11": -0.23}, "electrons_parts_pm_per_V": {"r33": -5.28, "r22": 2.01, "r41": 0.0, "r51": -0.55, "r13": -0.32, "r11": -0.09}, "ions_parts_pm_per_V": {"r33": -0.81, "r22": 1.24, "r41": 1.96, "r51": -0.35, "r13": -0.12, "r11": -0.14}, "refractive_indices_for_light_polarised": {"across c": 3.448, "along c": 2.662}}, "ground_state": {"method": "r²SCAN+rVV10", "program": "dft", "energy_above_hull_meV_per_atom": 0, "magnetic_order": "none"}, "notes_on_the_results": {"notes": ["The electrons' response keeps r²SCAN's own gap, which is about 1.6 eV on its k-mesh, though a mesh can miss the band edges. The cell is clamped, as above its acoustic resonances, so the part that a piezoelectric strain adds is left out.", "The ratio of n³r to the clamped permittivity along the field is largest for about the same light and field as r."]}, "run_times": {"this_property": ["r²SCAN DFPT Raman tensors and χ⁽²⁾ with their ground state (9 atoms, 4×4×4 k-mesh, 7×7×7 k-mesh for the density and further k-points of its own for the field's response): 8.0 min on 16 vCPUs (Intel Xeon).", "r²SCAN+rVV10 finite-difference Γ-point phonons with their ground state (9 atoms, 81 k-points): 98 s on 16 vCPUs (Intel Xeon).", "r²SCAN DFPT permittivity and Born charges with their ground state (9 atoms, 81 k-points, further k-points of its own for the field's response): 45 s on 16 vCPUs (AMD EPYC).", "Together these used 2.8 vCPU-hours."]}}